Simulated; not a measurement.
{"formula": "MgAg8Au2", "space_group": "C2/m", "property": "relaxed structure and formation energy", "method": {"name": "r²SCAN", "program": "dft", "known_error": "On alloys and other crystals with few anions or none in our tests, it missed measured formation enthalpies by 0.05 eV per atom and volumes by 1.5% on average. Its competing phases and elements may have used any of our builds. Put on one zero, their energies agreed within 0.13 meV per atom in nine of ten, but about one magnetic run in fifty ended in another state."}, "notes": ["A learned potential took the relaxation's first steps, and DFT finished it. No distortion of lower symmetry was looked for, except any that an order of spins or orbitals brings, so the crystal may be unstable against one.", "The values with spin–orbit coupling rest on a further run, with no atom moved. All the others leave it out.", "The hull is built from a list of measured and predicted phases of these elements, in the same method. Most of those were relaxed by a learned potential and then loosely by DFT, which in a few left the potential's cell as it was.", "In our tests the cohesive energies of 22 transition metals missed by 0.4 eV per atom on average, and a compound carries its elements' errors in proportion.", "The states at the Fermi level are averaged over about 0.1 eV.", "A label such as Ag1 counts that element's sites, in the structure's order.", "The formation energy is relative to hcp Mg, fcc Ag and fcc Au.", "Our list of phases has no other structure of this formula, so none was compared."], "values": {"formation_energy_eV_per_atom": -0.083, "energy_above_hull_meV_per_atom": 52, "cohesive_energy_eV_per_atom": 2.95, "band_gap_eV": 0.0, "states_at_fermi_level_per_eV_per_atom": 0.26, "unenhanced_sommerfeld_coefficient_mJ_per_K2_per_mol_of_atoms": 0.62, "density_g_per_cm3": 11.14, "volume_Å3_per_atom": 17.37, "magnetic_order": "none", "formation_energy_with_spin_orbit_eV_per_atom": -0.082, "band_gap_with_spin_orbit_eV": 0.0, "states_at_fermi_level_with_spin_orbit_per_eV_per_atom": 0.26, "dimensions_of_bonding": 3, "is_polar": false, "nearest_neighbours_Å": {"Ag–Ag": 2.89, "Ag–Au": 2.89, "Mg–Ag": 2.9}, "neighbours": {"Mg": "12 Ag (6 at 2.90 and 6 at 2.91 Å) [cuboctahedron]", "Ag1": "8 Ag at 2.89 to 2.92 Å, 1 Mg at 2.91 Å and 3 Au (2 at 2.91 and 1 at 2.92 Å) [cuboctahedron]", "Ag2": "3 Au (1 at 2.89 and 2 at 2.91 Å), 8 Ag at 2.90 to 2.93 Å and 1 Mg at 2.90 Å [cuboctahedron]", "Ag3": "2 Mg at 2.90 Å, 7 Ag (4 at 2.90, 2 at 2.91 and 1 at 2.93 Å) and 3 Au (2 at 2.91 and 1 at 2.92 Å) [cuboctahedron]", "Ag4": "1 Au at 2.89 Å, 9 Ag (4 at 2.90, 4 at 2.91 and 1 at 2.93 Å) and 2 Mg at 2.91 Å [cuboctahedron]", "Au": "10 Ag (2 at 2.89, 6 at 2.91 and 2 at 2.92 Å) and 2 Au at 2.92 Å [cuboctahedron]"}, "lowest_mixture_of_other_formulas": [{"formula": "Ag8Au", "space_group": "I4/mmm", "share_of_atoms": 0.818, "formation_energy_eV_per_atom": -0.03, "structure_is_from": "Alexandria"}, {"formula": "MgAu", "space_group": "Pm-3m", "share_of_atoms": 0.182, "formation_energy_eV_per_atom": -0.61, "structure_is_from": "the Materials Project"}], "energy_above_that_mixture_meV_per_atom": 52}, "structure": {"cell": {"a": 14.806, "b": 4.108, "c": 6.515, "beta": 105.36}, "sites": [["Mg", "2a", 0, 0, 0], ["Ag", "4i", 0.0903, 0, 0.4547], ["Ag", "4i", 0.1819, 0, 0.9109], ["Ag", "4i", 0.3647, 0, 0.817], ["Ag", "4i", 0.4536, 0, 0.2711], ["Au", "4i", 0.2725, 0, 0.3619]], "relaxed_in": "r²SCAN", "before_relaxation": {"source": "a calculated one from the Alexandria database", "space_group": "C2/m", "cell": {"a": 14.972, "b": 4.145, "c": 6.574, "beta": 105.05}, "sites": [["Mg", "2a", 0, 0, 0], ["Ag", "4i", 0.0902, 0, 0.453], ["Ag", "4i", 0.1817, 0, 0.9106], ["Ag", "4i", 0.3648, 0, 0.8182], ["Ag", "4i", 0.4538, 0, 0.2714], ["Au", "4i", 0.273, 0, 0.3632]]}}, "notes_on_the_results": {"notes": ["No lower state came from starting with parallel spins."]}, "run_times": {"relaxation_and_ground_state": ["The learned potential PET-MAD, first guess at the structure, which DFT may not use (11 atoms): 12 s on 4 vCPUs (Intel Xeon).", "r²SCAN single point, 2 runs (11 atoms): 13 s (64 k-points, spin-polarised) and 24 s (200 k-points, light settings) on 4 vCPUs.", "r²SCAN single point, 3 runs (11 atoms): from 10 s to 16 s (both of those: 200 k-points, spin-polarised, light settings) on 16 vCPUs, summing to 39 s.", "r²SCAN relaxation, 2 runs (11 atoms, 5 steps): 16 s (200 k-points) and 39 s (450 k-points) on 16 vCPUs (Intel Xeon).", "r²SCAN single point with band energies (11 atoms, 240 k-points, bands at 333 k-points): 22 s on 16 vCPUs (AMD EPYC).", "r²SCAN single point with density of states (11 atoms, 135 k-points, 1,080-point k-mesh for the density of states): 13 s on 16 vCPUs (AMD EPYC).", "r²SCAN+SOC single point with density of states (11 atoms, 135 k-points, 1,080-point k-mesh for the density of states): 64 s on 16 vCPUs (AMD EPYC).", "Together these used 55 vCPU-minutes."]}}